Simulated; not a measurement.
{"formula": "Ru2Si3", "space_group": "Pbcn", "property": "infrared spectrum", "method": {"name": "r²SCAN, from the harmonic vibrations at Γ and the Born charges", "program": "dft", "known_error": "In our tests of r²SCAN on 200 measured infrared and Raman lines of 41 crystals, half of the frequencies were within 1.6% and nine in ten within 7%, soft ones worst, but no intensity was compared with a measurement."}, "notes": ["By symmetry, the optical modes are 14Ag + 16B1g + 14B2g + 16B3g, seen in Raman spectra alone; 15B1u + 13B2u + 15B3u, seen in infrared spectra alone; and 14Au, seen in neither.", "Only a few kinds of bond are examined in naming a mode's motion, so it may also stretch others.", "The lines are at their harmonic, transverse frequencies. Stability away from Γ wasn't calculated. Intensities are areas, averaged over directions and for a mole of the formula as it's written. A relative one has the largest as 100, and is null where symmetry forbids the line. Brackets give the direction of the field that is absorbed. Only the main shares of the kinetic energy are given.", "The remaining notes are on the crystal's structure and ground state.", "In an intermetallic compound, boride, carbide or silicide of a transition metal, the gap in r²SCAN can be too wide as well as too narrow."], "caution": "The crystal's structure or ground state is in some doubt; see the notes after the results.", "structure": {"cell": {"a": 11.084, "b": 8.946, "c": 5.536}, "sites": [["Ru", "4c", 0, 0.0399, 0.25], ["Ru", "4c", 0, 0.5761, 0.25], ["Ru", "8d", 0.2456, 0.1877, 0.2372], ["Si", "8d", 0.0739, 0.2062, 0.9428], ["Si", "8d", 0.1328, 0.3972, 0.3964], ["Si", "8d", 0.1792, 0.0631, 0.5869]], "relaxed_in": "r²SCAN", "starting_structure": "a calculated one from the Materials Project"}, "values": {"infrared_active_lines": 43, "strongest_line_cm-1": 433, "its_intensity_km_per_mol": 1693, "total_intensity_km_per_mol": 7429, "highest_polar_longitudinal_frequency_cm-1": 515, "lines": [{"frequency_cm-1": 75, "symmetry": "B1g", "relative_intensity": null, "raman_active": true, "kinetic_energy": "Si 85%"}, {"frequency_cm-1": 78, "symmetry": "B3g", "relative_intensity": null, "raman_active": true, "kinetic_energy": "Si 85%, Ru 15%"}, {"frequency_cm-1": 84, "symmetry": "Au", "relative_intensity": null, "raman_active": false, "kinetic_energy": "Si 76%, Ru 24%"}, {"frequency_cm-1": 93, "symmetry": "B3u (∥ a)", "relative_intensity": 10, "raman_active": false, "kinetic_energy": "Ru 65%, Si 35%"}, {"frequency_cm-1": 95, "symmetry": "B2u (∥ b)", "relative_intensity": 36, "raman_active": false, "kinetic_energy": "Si 86%"}, {"frequency_cm-1": 97, "symmetry": "B1u (∥ c)", "relative_intensity": 3, "raman_active": false, "kinetic_energy": "Si 80%, Ru 20%"}, {"frequency_cm-1": 101, "symmetry": "Ag", "relative_intensity": null, "raman_active": true, "kinetic_energy": "Si 78%, Ru 22%"}, {"frequency_cm-1": 112, "symmetry": "Ag", "relative_intensity": null, "raman_active": true, "kinetic_energy": "Ru 51%, Si 49%"}, {"frequency_cm-1": 121, "symmetry": "B3u (∥ a)", "relative_intensity": 9, "raman_active": false, "kinetic_energy": "Ru 59%, Si 41%"}, {"frequency_cm-1": 129, "symmetry": "B3g", "relative_intensity": null, "raman_active": true, "kinetic_energy": "Ru 73%, Si 27%"}, {"frequency_cm-1": 129, "symmetry": "B1g", "relative_intensity": null, "raman_active": true, "kinetic_energy": "Ru 69%, Si 31%"}, {"frequency_cm-1": 137, "symmetry": "B1u (∥ c)", "relative_intensity": 4, "raman_active": false, "kinetic_energy": "Ru 83%, Si 17%"}, {"frequency_cm-1": 140, "symmetry": "B2g", "relative_intensity": null, "raman_active": true, "kinetic_energy": "Si 67%, Ru 33%"}, {"frequency_cm-1": 140, "symmetry": "Au", "relative_intensity": null, "raman_active": false, "kinetic_energy": "Ru 73%, Si 27%"}, {"frequency_cm-1": 151, "symmetry": "B1g", "relative_intensity": null, "raman_active": true, "kinetic_energy": "Ru 66%, Si 34%"}, {"frequency_cm-1": 154, "symmetry": "B3u (∥ a)", "relative_intensity": 5, "raman_active": false, "kinetic_energy": "Ru 83%, Si 17%"}, {"frequency_cm-1": 158, "symmetry": "B3g", "relative_intensity": null, "raman_active": true, "kinetic_energy": "Ru 66%, Si 34%"}, {"frequency_cm-1": 160, "symmetry": "B2u (∥ b)", "relative_intensity": 0, "raman_active": false, "kinetic_energy": "Ru 85%"}, {"frequency_cm-1": 164, "symmetry": "Au", "relative_intensity": null, "raman_active": false, "kinetic_energy": "Ru 70%, Si 30%"}, {"frequency_cm-1": 168, "symmetry": "B1u (∥ c)", "relative_intensity": 0, "raman_active": false, "kinetic_energy": "Ru 84%, Si 16%"}, {"frequency_cm-1": 170, "symmetry": "B1u (∥ c)", "relative_intensity": 3, "raman_active": false, "kinetic_energy": "Ru 80%, Si 20%"}, {"frequency_cm-1": 173, "symmetry": "B3u (∥ a)", "relative_intensity": 5, "raman_active": false, "kinetic_energy": "Ru 65%, Si 35%"}, {"frequency_cm-1": 186, "symmetry": "B3g", "relative_intensity": null, "raman_active": true, "kinetic_energy": "Si 50%, Ru 50%"}, {"frequency_cm-1": 186, "symmetry": "Ag", "relative_intensity": null, "raman_active": true, "kinetic_energy": "Ru 87%"}, {"frequency_cm-1": 189, "symmetry": "B2u (∥ b)", "relative_intensity": 0, "raman_active": false, "kinetic_energy": "Ru 78%, Si 22%"}, {"frequency_cm-1": 190, "symmetry": "B2g", "relative_intensity": null, "raman_active": true, "kinetic_energy": "Ru 81%, Si 19%"}, {"frequency_cm-1": 191, "symmetry": "Ag", "relative_intensity": null, "raman_active": true, "kinetic_energy": "Ru 84%, Si 16%"}, {"frequency_cm-1": 193, "symmetry": "B3u (∥ a)", "relative_intensity": 11, "raman_active": false, "kinetic_energy": "Si 83%, Ru 17%"}, {"frequency_cm-1": 198, "symmetry": "B1g", "relative_intensity": null, "raman_active": true, "kinetic_energy": "Ru 58%, Si 42%"}, {"frequency_cm-1": 201, "symmetry": "B2g", "relative_intensity": null, "raman_active": true, "kinetic_energy": "Ru 73%, Si 27%"}, {"frequency_cm-1": 201, "symmetry": "B1u (∥ c)", "relative_intensity": 2, "raman_active": false, "kinetic_energy": "Ru 77%, Si 23%"}, {"frequency_cm-1": 202, "symmetry": "B3g", "relative_intensity": null, "raman_active": true, "kinetic_energy": "Si 70%, Ru 30%"}, {"frequency_cm-1": 204, "symmetry": "B1u (∥ c)", "relative_intensity": 4, "raman_active": false, "kinetic_energy": "Ru 76%, Si 24%"}, {"frequency_cm-1": 214, "symmetry": "B1g", "relative_intensity": null, "raman_active": true, "kinetic_energy": "Ru 71%, Si 29%"}, {"frequency_cm-1": 214, "symmetry": "B2g", "relative_intensity": null, "raman_active": true, "kinetic_energy": "Ru 72%, Si 28%"}, {"frequency_cm-1": 219, "symmetry": "B2g", "relative_intensity": null, "raman_active": true, "kinetic_energy": "Si 65%, Ru 35%"}, {"frequency_cm-1": 219, "symmetry": "Au", "relative_intensity": null, "raman_active": false, "kinetic_energy": "Ru 86%"}, {"frequency_cm-1": 219, "symmetry": "B1u (∥ c)", "relative_intensity": 29, "raman_active": false, "kinetic_energy": "Si 59%, Ru 41%"}, {"frequency_cm-1": 220, "symmetry": "Ag", "relative_intensity": null, "raman_active": true, "kinetic_energy": "Ru 86%"}, {"frequency_cm-1": 223, "symmetry": "Au", "relative_intensity": null, "raman_active": false, "kinetic_energy": "Ru 80%, Si 20%"}, {"frequency_cm-1": 224, "symmetry": "B3u (∥ a)", "relative_intensity": 6, "raman_active": false, "kinetic_energy": "Si 62%, Ru 38%"}, {"frequency_cm-1": 225, "symmetry": "B1g", "relative_intensity": null, "raman_active": true, "kinetic_energy": "Ru 55%, Si 45%"}, {"frequency_cm-1": 229, "symmetry": "B3g", "relative_intensity": null, "raman_active": true, "kinetic_energy": "Ru 84%, Si 16%"}, {"frequency_cm-1": 231, "symmetry": "B2u (∥ b)", "relative_intensity": 5, "raman_active": false, "kinetic_energy": "Si 68%, Ru 32%"}, {"frequency_cm-1": 234, "symmetry": "B2g", "relative_intensity": null, "raman_active": true, "kinetic_energy": "Ru 63%, Si 37%"}, {"frequency_cm-1": 235, "symmetry": "B1g", "relative_intensity": null, "raman_active": true, "kinetic_energy": "Ru 89%"}, {"frequency_cm-1": 235, "symmetry": "Ag", "relative_intensity": null, "raman_active": true, "kinetic_energy": "Ru 92%"}, {"frequency_cm-1": 236, "symmetry": "Au", "relative_intensity": null, "raman_active": false, "kinetic_energy": "Ru 88%"}, {"frequency_cm-1": 240, "symmetry": "B3g", "relative_intensity": null, "raman_active": true, "kinetic_energy": "Ru 77%, Si 23%"}, {"frequency_cm-1": 243, "symmetry": "B1u (∥ c)", "relative_intensity": 2, "raman_active": false, "kinetic_energy": "Ru 66%, Si 34%"}, {"frequency_cm-1": 247, "symmetry": "Au", "relative_intensity": null, "raman_active": false, "kinetic_energy": "Si 87%"}, {"frequency_cm-1": 255, "symmetry": "B2g", "relative_intensity": null, "raman_active": true, "kinetic_energy": "Si 60%, Ru 40%"}, {"frequency_cm-1": 256, "symmetry": "B3u (∥ a)", "relative_intensity": 3, "raman_active": false, "kinetic_energy": "Ru 84%, Si 16%"}, {"frequency_cm-1": 259, "symmetry": "B2u (∥ b)", "relative_intensity": 5, "raman_active": false, "kinetic_energy": "Si 85%"}, {"frequency_cm-1": 261, "symmetry": "Ag", "relative_intensity": null, "raman_active": true, "kinetic_energy": "Si 78%, Ru 22%"}, {"frequency_cm-1": 261, "symmetry": "B1g", "relative_intensity": null, "raman_active": true, "kinetic_energy": "Ru 86%"}, {"frequency_cm-1": 261, "symmetry": "B2u (∥ b)", "relative_intensity": 0, "raman_active": false, "kinetic_energy": "Ru 71%, Si 29%"}, {"frequency_cm-1": 265, "symmetry": "B3u (∥ a)", "relative_intensity": 0, "raman_active": false, "kinetic_energy": "Ru 68%, Si 32%"}, {"frequency_cm-1": 270, "symmetry": "B3g", "relative_intensity": null, "raman_active": true, "kinetic_energy": "Ru 60%, Si 40%"}, {"frequency_cm-1": 271, "symmetry": "Au", "relative_intensity": null, "raman_active": false, "kinetic_energy": "Si 71%, Ru 29%", "motion": "stretches Ru–Si"}, {"frequency_cm-1": 273, "symmetry": "B1g", "relative_intensity": null, "raman_active": true, "kinetic_energy": "Si 75%, Ru 25%"}, {"frequency_cm-1": 274, "symmetry": "B1u (∥ c)", "relative_intensity": 13, "raman_active": false, "kinetic_energy": "Si 74%, Ru 26%", "motion": "stretches Ru–Si"}, {"frequency_cm-1": 285, "symmetry": "Ag", "relative_intensity": null, "raman_active": true, "kinetic_energy": "Si 85%"}, {"frequency_cm-1": 286, "symmetry": "B3g", "relative_intensity": null, "raman_active": true, "kinetic_energy": "Ru 63%, Si 37%"}, {"frequency_cm-1": 287, "symmetry": "B2u (∥ b)", "relative_intensity": 1, "raman_active": false, "kinetic_energy": "Ru 78%, Si 22%"}, {"frequency_cm-1": 287, "symmetry": "B2g", "relative_intensity": null, "raman_active": true, "kinetic_energy": "Si 55%, Ru 45%"}, {"frequency_cm-1": 290, "symmetry": "B3g", "relative_intensity": null, "raman_active": true, "kinetic_energy": "Si 58%, Ru 42%", "motion": "stretches Ru–Si"}, {"frequency_cm-1": 291, "symmetry": "B3u (∥ a)", "relative_intensity": 0, "raman_active": false, "kinetic_energy": "Ru 68%, Si 32%"}, {"frequency_cm-1": 294, "symmetry": "B1g", "relative_intensity": null, "raman_active": true, "kinetic_energy": "Si 53%, Ru 47%"}, {"frequency_cm-1": 300, "symmetry": "B1g", "relative_intensity": null, "raman_active": true, "kinetic_energy": "Ru 59%, Si 41%"}, {"frequency_cm-1": 303, "symmetry": "B3g", "relative_intensity": null, "raman_active": true, "kinetic_energy": "Ru 76%, Si 24%"}, {"frequency_cm-1": 310, "symmetry": "B3u (∥ a)", "relative_intensity": 0, "raman_active": false, "kinetic_energy": "Si 85%, Ru 15%", "motion": "stretches Ru–Si"}, {"frequency_cm-1": 312, "symmetry": "Ag", "relative_intensity": null, "raman_active": true, "kinetic_energy": "Si 92%", "motion": "stretches Ru–Si"}, {"frequency_cm-1": 312, "symmetry": "B2g", "relative_intensity": null, "raman_active": true, "kinetic_energy": "Si 96%"}, {"frequency_cm-1": 314, "symmetry": "B1u (∥ c)", "relative_intensity": 32, "raman_active": false, "kinetic_energy": "Si 76%, Ru 24%", "motion": "stretches Ru–Si"}, {"frequency_cm-1": 318, "symmetry": "Ag", "relative_intensity": null, "raman_active": true, "kinetic_energy": "Si 88%", "motion": "stretches Ru–Si"}, {"frequency_cm-1": 318, "symmetry": "B3u (∥ a)", "relative_intensity": 46, "raman_active": false, "kinetic_energy": "Si 75%, Ru 25%", "motion": "stretches Ru–Si"}, {"frequency_cm-1": 322, "symmetry": "B2u (∥ b)", "relative_intensity": 2, "raman_active": false, "kinetic_energy": "Si 85%, Ru 15%", "motion": "stretches Ru–Si"}, {"frequency_cm-1": 322, "symmetry": "Au", "relative_intensity": null, "raman_active": false, "kinetic_energy": "Si 92%", "motion": "stretches Ru–Si"}, {"frequency_cm-1": 327, "symmetry": "B1u (∥ c)", "relative_intensity": 10, "raman_active": false, "kinetic_energy": "Si 88%", "motion": "stretches Ru–Si"}, {"frequency_cm-1": 336, "symmetry": "B2u (∥ b)", "relative_intensity": 11, "raman_active": false, "kinetic_energy": "Si 91%", "motion": "stretches Ru–Si"}, {"frequency_cm-1": 342, "symmetry": "B3u (∥ a)", "relative_intensity": 0, "raman_active": false, "kinetic_energy": "Si 92%"}, {"frequency_cm-1": 343, "symmetry": "B3g", "relative_intensity": null, "raman_active": true, "kinetic_energy": "Si 84%, Ru 16%", "motion": "stretches Ru–Si"}, {"frequency_cm-1": 344, "symmetry": "B1g", "relative_intensity": null, "raman_active": true, "kinetic_energy": "Si 82%, Ru 18%", "motion": "stretches Ru–Si"}, {"frequency_cm-1": 349, "symmetry": "B1u (∥ c)", "relative_intensity": 0, "raman_active": false, "kinetic_energy": "Si 94%", "motion": "stretches Ru–Si"}, {"frequency_cm-1": 349, "symmetry": "Au", "relative_intensity": null, "raman_active": false, "kinetic_energy": "Si 95%", "motion": "stretches Ru–Si"}, {"frequency_cm-1": 350, "symmetry": "B2g", "relative_intensity": null, "raman_active": true, "kinetic_energy": "Si 95%"}, {"frequency_cm-1": 359, "symmetry": "Au", "relative_intensity": null, "raman_active": false, "kinetic_energy": "Si 98%"}, {"frequency_cm-1": 364, "symmetry": "B3g", "relative_intensity": null, "raman_active": true, "kinetic_energy": "Si 92%", "motion": "stretches Ru–Si"}, {"frequency_cm-1": 369, "symmetry": "Ag", "relative_intensity": null, "raman_active": true, "kinetic_energy": "Si 95%", "motion": "stretches Ru–Si"}, {"frequency_cm-1": 371, "symmetry": "B2g", "relative_intensity": null, "raman_active": true, "kinetic_energy": "Si 80%, Ru 20%", "motion": "stretches Ru–Si"}, {"frequency_cm-1": 375, "symmetry": "B2u (∥ b)", "relative_intensity": 0, "raman_active": false, "kinetic_energy": "Si 96%", "motion": "stretches Ru–Si"}, {"frequency_cm-1": 376, "symmetry": "B1g", "relative_intensity": null, "raman_active": true, "kinetic_energy": "Si 85%, Ru 15%"}, {"frequency_cm-1": 411, "symmetry": "B1u (∥ c)", "relative_intensity": 4, "raman_active": false, "kinetic_energy": "Si 96%", "motion": "stretches Ru–Si"}, {"frequency_cm-1": 416, "symmetry": "B1g", "relative_intensity": null, "raman_active": true, "kinetic_energy": "Si 90%", "motion": "stretches Ru–Si"}, {"frequency_cm-1": 421, "symmetry": "B3g", "relative_intensity": null, "raman_active": true, "kinetic_energy": "Si 90%", "motion": "stretches Ru–Si"}, {"frequency_cm-1": 423, "symmetry": "B3u (∥ a)", "relative_intensity": 0, "raman_active": false, "kinetic_energy": "Si 96%", "motion": "stretches Ru–Si"}, {"frequency_cm-1": 426, "symmetry": "B2g", "relative_intensity": null, "raman_active": true, "kinetic_energy": "Si 91%", "motion": "stretches Ru–Si"}, {"frequency_cm-1": 426, "symmetry": "Ag", "relative_intensity": null, "raman_active": true, "kinetic_energy": "Si 88%", "motion": "stretches Ru–Si"}, {"frequency_cm-1": 433, "symmetry": "B2u (∥ b)", "relative_intensity": 100, "raman_active": false, "kinetic_energy": "Si 82%, Ru 18%", "motion": "stretches Ru–Si"}, {"frequency_cm-1": 435, "symmetry": "Au", "relative_intensity": null, "raman_active": false, "kinetic_energy": "Si 85%, Ru 15%", "motion": "stretches Ru–Si"}, {"frequency_cm-1": 437, "symmetry": "B3u (∥ a)", "relative_intensity": 20, "raman_active": false, "kinetic_energy": "Si 84%, Ru 16%", "motion": "stretches Ru–Si"}, {"frequency_cm-1": 439, "symmetry": "B3g", "relative_intensity": null, "raman_active": true, "kinetic_energy": "Si 84%, Ru 16%", "motion": "stretches Ru–Si"}, {"frequency_cm-1": 443, "symmetry": "B1u (∥ c)", "relative_intensity": 30, "raman_active": false, "kinetic_energy": "Si 84%, Ru 16%", "motion": "stretches Ru–Si"}, {"frequency_cm-1": 446, "symmetry": "B1g", "relative_intensity": null, "raman_active": true, "kinetic_energy": "Si 86%", "motion": "stretches Ru–Si"}, {"frequency_cm-1": 447, "symmetry": "B3u (∥ a)", "relative_intensity": 22, "raman_active": false, "kinetic_energy": "Si 85%", "motion": "stretches Ru–Si"}, {"frequency_cm-1": 448, "symmetry": "B2u (∥ b)", "relative_intensity": 2, "raman_active": false, "kinetic_energy": "Si 91%", "motion": "stretches Ru–Si"}, {"frequency_cm-1": 458, "symmetry": "Au", "relative_intensity": null, "raman_active": false, "kinetic_energy": "Si 98%", "motion": "stretches Ru–Si"}, {"frequency_cm-1": 462, "symmetry": "B3g", "relative_intensity": null, "raman_active": true, "kinetic_energy": "Si 86%", "motion": "stretches Ru–Si"}, {"frequency_cm-1": 488, "symmetry": "B2g", "relative_intensity": null, "raman_active": true, "kinetic_energy": "Si 86%", "motion": "stretches Ru–Si"}, {"frequency_cm-1": 488, "symmetry": "B2u (∥ b)", "relative_intensity": 0, "raman_active": false, "kinetic_energy": "Si 98%", "motion": "stretches Ru–Si"}, {"frequency_cm-1": 489, "symmetry": "B1g", "relative_intensity": null, "raman_active": true, "kinetic_energy": "Si 96%", "motion": "stretches Ru–Si"}, {"frequency_cm-1": 489, "symmetry": "Ag", "relative_intensity": null, "raman_active": true, "kinetic_energy": "Si 96%", "motion": "stretches Ru–Si"}, {"frequency_cm-1": 497, "symmetry": "Ag", "relative_intensity": null, "raman_active": true, "kinetic_energy": "Si 99%", "motion": "stretches Ru–Si"}, {"frequency_cm-1": 498, "symmetry": "B1u (∥ c)", "relative_intensity": 1, "raman_active": false, "kinetic_energy": "Si 86%", "motion": "stretches Ru–Si"}, {"frequency_cm-1": 500, "symmetry": "Au", "relative_intensity": null, "raman_active": false, "kinetic_energy": "Si 95%", "motion": "stretches Ru–Si"}, {"frequency_cm-1": 513, "symmetry": "B2g", "relative_intensity": null, "raman_active": true, "kinetic_energy": "Si 96%", "motion": "stretches Ru–Si"}]}, "ground_state": {"method": "r²SCAN", "program": "dft", "energy_above_hull_meV_per_atom": 0, "magnetic_order": "none"}, "notes_on_the_results": {"notes": ["The Born charges, as means over directions and each element's atoms, are −6.10 for Ru and 4.06 for Si. A line's dipole needn't follow from the mean Born charges, since their principal values run from −7.03 to −4.87 for Ru and from 3.22 to 4.74 for Si.", "The remaining notes are on the crystal's structure and ground state.", "Learned potentials relaxed some other structures of this formula and put them higher, and DFT didn't calculate them, so one may still be lower."]}, "run_times": {"this_property": ["r²SCAN DFPT Γ-point phonons, permittivity and Born charges with their ground state (40 atoms, 90 k-points, further k-points of its own for the field's response): 9.1 min on 16 vCPUs (AMD EPYC)."]}}